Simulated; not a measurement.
{"formula": "CsK2(O2)3", "space_group": "P6/mmm", "property": "band gap", "method": {"name": "HSE06, without phonons or spin–orbit coupling", "program": "The DFT code, with its own PAW data", "known_error": "We have no test on such magnets, and in our tests on 44 magnetic insulators of 3d metals HSE06 missed the measured gap by 0.7 eV on average."}, "notes": ["The remaining notes are on the crystal's structure and ground state.", "A non-collinear magnetic order, of which none was calculated, may be lower.", "r²SCAN can choose the wrong magnetic order, or give one to a crystal that really has none."], "caution": "The crystal's structure or ground state is in some doubt; see the notes after the results.", "structure": {"cell": {"a": 7.195, "c": 3.828}, "sites": [["Cs", "1a", 0, 0, 0], ["K", "2d", "1/3", "2/3", 0.5], ["O", "6j", 0.4075, 0, 0]], "relaxed_in": "r²SCAN", "starting_structure": "a calculated one from the Alexandria database"}, "values": {"band_gap_eV": 1.99, "gap_type": null, "least_direct_gap_eV": null, "sizes_of_the_largest_moments_within_atomic_spheres_μB": {"O": 0.35}}, "ground_state": {"method": "r²SCAN", "program": "dft", "energy_above_hull_meV_per_atom": 49, "band_gap_eV": 0.25, "magnetic_order": "antiferromagnetic"}, "notes_on_the_results": {"notes": ["The band edges were sought over the whole zone, but the least direct gap wasn't.", "HSE06's state is the lowest that the DFT code found in a search among other orbitals, spin states and valences, in the ground state's cell and magnetic order.", "It lies 101 meV per atom below the state that HSE06 reaches without a search, which over the whole zone has no gap, or one under 0.05 eV.", "The search can miss a lower state, and doesn't try orders of the charges or orbitals that need a larger cell.", "The gap is from a k-mesh of 27 points, and changes by under 1% on one of 64.", "The remaining notes are on the crystal's structure and ground state.", "In its magnetic order, a distortion strains the crystal by up to 0.3% and shifts atoms by up to 0.03 Å, which is averaged out in the structure that is given."]}, "run_times": {"this_property": ["HSE06 single point (18 atoms, 3×3×3 k-mesh, spin-polarised): 10 s on 16 vCPUs (Intel Xeon).", "HSE06 search for a lower state of the electrons (18 atoms, 3×3×3 k-mesh, spin-polarised): 7.0 min on 16 vCPUs (Intel Xeon).", "HSE06 single point with a search for the band edges (18 atoms, 3×3×3 k-mesh, spin-polarised): 44 s on 16 vCPUs (Intel Xeon).", "HSE06 single point with a search for the band edges, on a denser k-mesh (18 atoms, 4×4×4 k-mesh, spin-polarised): 37 s on 16 vCPUs (Intel Xeon).", "HSE06 single point, repeated for the band edges of the state without a search (18 atoms, 3×3×3 k-mesh, spin-polarised): 17 s on 16 vCPUs (Intel Xeon).", "HSE06 single point for the band edges of the state without a search (18 atoms, 3×3×3 k-mesh, spin-polarised): 20 s on 16 vCPUs (Intel Xeon).", "Together these used 2.4 vCPU-hours."]}}